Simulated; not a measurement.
{"formula": "Na2CdSnS4", "space_group": "I-4", "property": "relaxed structure and ground state", "method": {"name": "PBE", "program": "dft", "in_general": "The crystal is relaxed with density functional theory in a plane-wave PAW code, using PBE, a GGA functional, with spin. DFT starts from a learned potential's guess (PET-MAD or PET-OMat) where that lies near the starting structure, and from the starting structure too where the guess goes far. A few collinear magnetic orders are tried wherever a moment survives, and the relaxation keeps the starting symmetry unless such an order lowers it. All this is at 0 K, for perfectly ordered crystals, without zero-point energy, spin–orbit coupling, a Hubbard U or long-range dispersion forces."}, "structure": {"cell": {"a": 6.411, "c": 10.785}, "sites": [["Na", "2a", 0, 0, 0], ["Na", "2c", 0, 0.5, 0.25], ["Cd", "2b", 0, 0, 0.5], ["Sn", "2d", 0, 0.5, 0.75], ["S", "8g", 0.2114, 0.2635, 0.6271]], "relaxed_in": "PBE", "starting_structure": "a calculated one from the Materials Project", "before_relaxation": {"space_group": "C2", "cell": {"a": 9.004, "b": 10.498, "c": 6.467, "beta": 133.8}, "sites": [["Na", "2a", 0, 0, 0], ["Na", "2b", 0, 0.2537, 0.5], ["Cd", "2a", 0, 0.4873, 0], ["Sn", "2b", 0, 0.7374, 0.5], ["S", "4c", 0.2115, 0.6117, 0.4719], ["S", "4c", 0.2296, 0.8597, 0.9403]]}}, "values": {"volume_Å3_per_atom": 27.7, "density_g_per_cm3": 3.04, "formation_energy_eV_per_atom": -0.805, "band_gap_eV": 1.92, "least_direct_gap_eV": 1.92, "magnetic_order": "none"}, "notes_on_the_results": {"notes": ["Relaxed Na₂CdSnS₄: space group I-4, 8 atoms in the primitive cell, 27.70 Å³ per atom, 3.04 g/cm³", "The crystal began in space group C2 with 8 atoms in the primitive cell, and ended within 0.03 Å of this higher symmetry.", "Neighbours: Na1 has 4 S at 2.76 Å [NaS₄ tetrahedron, angles 104 to 120°]. Na2 has 4 S at 2.83 Å [NaS₄ tetrahedron, angles 103 to 124°]. Cd has 4 S at 2.56 Å [CdS₄ tetrahedron, angles 107 to 115°]. Sn has 4 S at 2.43 Å [SnS₄ tetrahedron, angles 107 to 114°]. S has 1 Sn at 2.43 Å, 1 Cd at 2.56 Å and 2 Na at 2.76 and 2.83 Å.", "Formation energy: −0.805 eV per atom, from bcc Na (space group Im-3m), hcp Cd (space group P6_3/mmc), grey Sn (space group Fd-3m) and orthorhombic S₈ (space group Fddd).", "Magnetism: no moments survive from a start with parallel spins.", "Band gap (PBE): 1.92 eV, direct, at Γ."]}, "run_times": {"this_calculation": ["PBE single point (8 atoms, 48 k-points, spin-polarised): 6 s on 4 vCPUs (AMD EPYC).", "PBE relaxation, 2 runs (8 atoms, 48 k-points): 9 s (5 steps) and 12 s (6 steps) on 4 vCPUs (AMD EPYC).", "PBE relaxation (8 atoms, 180 k-points, 2 steps): 6 s on 16 vCPUs (AMD EPYC).", "PBE single point with band energies, 2 runs (8 atoms, 48 k-points): 4 s (bands at 5 k-points) and 11 s (bands at 109 k-points) on 4 vCPUs (AMD EPYC).", "Together these used 4.4 vCPU-minutes."]}}